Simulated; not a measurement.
{"fragment": "Ir(acac)3", "formula": "IrC15H21O6", "covered_by": "Zn*, 25 in the cell, or 15.5 a nm²", "abbreviations": {"acac": "acetylacetonate, C5H7O2"}, "face": "Ir(111)", "about": "Part of a network of reactions for the thermal atomic layer deposition of Ir on itself. The slab was cut from the crystal at rev-vdW-DF2's lattice (a = 3.859 Å), and is 11.1 Å thick, with its lowest 67% of atoms held. In rev-vdW-DF2's tests of this slab with Cl, CO and an adatom, a finer k-mesh than the energies' moved an energy of adsorption by up to 0.02 eV (1.0%), a wider cell (where the site was the same) by 0.05 eV (2.3%), and more held layers by 0.06 eV (2.9%), where the percentages are of those energies' mean size.", "method": "Plane-wave PAW DFT in our DFT code. rev-vdW-DF2 made the structures and vibrations, from starts that learned potentials proposed, and r²SCAN+rVV10, optB88-vdW and RPBE are single points on those structures. optB88-vdW is close kin to rev-vdW-DF2, so their agreement shows little. RPBE has no dispersion, so it binds large fragments too weakly, to the slab and to each other. A star marks what is adsorbed. Energies are electronic, with no zero-point energy unless they say so. PET-MAD ran with D3 dispersion. The slab is Ir150, with its lowest 100 atoms held, in a cell of 1.61 nm² by 37.5 Å, with a dipole correction. Its k-mesh is 2×2 shifted for structures and 3×3 shifted for energies, which are extrapolated from a Gaussian smearing of 0.2 eV. Each energy had a search for lower electronic states. rev-vdW-DF2's also tested for a magnet, and the other methods have spin only where it found one. In a bond or a structure the slab's atoms are marked (s) and the layer's (l), and z is from the slab's highest atom under the layer alone. Atoms count as bonded within 1.22 times the sum of their covalent radii plus 0.1 Å, and hollows of different stacking aren't told apart. Wavenumbers are with the slab held still, so by the reduced mass the stretch of a bond to one of its atoms is too low, by up to about half where that atom is much the lighter. The layer is held still too, so the stretch of a heavy atom's bond to one of its light atoms can be several times too low. The layer serves as the surface. Its atoms stay near their places in the lowest arrangement found in which all touch the slab, and none of the slab's moves by over about 1.8 Å. Each energy is taken against that layer alone. Whatever the equation names is added to the whole layer. Whether such a layer would form, or last at a process's temperature, isn't tested here.", "the_layer_alone_in_rev-vdW-DF2": {"copies_by_their_bonds": {"Zn to 3 Ir": 25}, "contacts_of_bonding_length_between_copies": {"Zn–Zn": 75}}, "known_errors": ["Against 9 binding energies of H, O and small molecules on Ru, Rh and Ir, derived from measurements, the mean absolute error was 0.33 eV (29% of the mean size) in rev-vdW-DF2, 0.49 (43%) in r²SCAN+rVV10, 0.33 (29%) in optB88-vdW and 0.29 (25%) in RPBE. In rev-vdW-DF2, all of them were too strong. RPBE's error is mostly that of NH₃ and two alkanes, which it binds too weakly or not at all. In rev-vdW-DF2, 7 differences between them of over 0.2 eV (0.61 on average) were 25% off, and 100% had the right sign. So rev-vdW-DF2 missed our pass mark (0.2 eV and 25%, with differences under 50% off and 85% right in sign). Trends between faces are barely tested. No measured case had a halogen, a precursor or a large ligand, or was on Mo or a compound.", "In all 26 whole reactions that were checked against tabulated enthalpies (of metal halides, carbonyls and RuO₄), all four methods put the way from the gaseous precursor to the film too far uphill, by a mean 1.6 to 1.9 eV a molecule (47% to 57% of the mean size). Their spread doesn't show this error, and how it's shared among the steps is unknown.", "That check is of clean faces. Among spectators only two values were checked, water's binding among O on Ru and CO's barrier to burning among O on Rh (with 0.44 of a layer, against the measured 0.5), and the mean absolute error was 0.18 eV (20% of the mean size) in rev-vdW-DF2, 0.33 (37%) in r²SCAN+rVV10, 0.18 (21%) in optB88-vdW and 0.27 (30%) in RPBE. These are too few for a pass.", "A lower arrangement may exist. A fragment that is no step's reactant has seldom had such a start.", "Of 161 random states and tops on covered faces, a search twice as long from another seed found one lower by over 0.1 eV for 29 (18%), by 1.12 eV at most, and only a higher one for 25. It found one for 1 of the 2 that had none.", "In 14 random cases with no spin in the narrower cells, VASP's r²SCAN+rVV10 gave the saddles' heights over their two ends within 0.008 eV of this program's on average (1.0% of their mean size), and 0.04 eV at worst."], "search": "The learned potential PET-MAD relaxed 112 starts, and then 96 changes to the lowest. The starts brought the free molecule down onto the layer, so a lower form may lie behind a barrier. Another learned potential relaxed the lowest again, with more starts. DFT relaxed 4 of the proposed structures.", "reaction": "Ir(acac)3(g) → Ir(acac)3*", "its_energy_eV": {"covered": {"rev-vdW-DF2": -0.5, "r²SCAN+rVV10": -0.64, "optB88-vdW": -0.71, "RPBE": 0.24, "range": "0.95 eV, 182% of their mean size (0.21 eV without RPBE)", "signs": "differ, but only by RPBE's"}, "clean": {"rev-vdW-DF2": -2.22, "r²SCAN+rVV10": -3.06, "optB88-vdW": -2.22, "RPBE": 1.53}}, "rise_from_the_clean_face_eV": {"rev-vdW-DF2": 1.72, "r²SCAN+rVV10": 2.42, "optB88-vdW": 1.51, "RPBE": -1.28, "range": "3.70 eV, 214% of their mean size (0.91 eV without RPBE)", "signs": "differ, but only by RPBE's"}, "in_rev-vdW-DF2": {"bonded": "no bond to the slab", "bonded_on_the_clean_face": "C to 1 Ir (×4); O to 1 Ir (×2)", "bonds_to_the_slab_Å": "none, and the nearest contact is 2.89 Å", "own_bonds_Å": {"C2–C6": 1.5, "Ir1–O7": 2.01, "C6–O7": 1.28, "C6–C8": 1.41, "C8–C10": 1.41, "C10–C11": 1.5, "Ir1–O15": 2.01, "C10–O15": 1.29, "C16–C20": 1.51, "Ir1–O21": 2.01, "C20–O21": 1.29, "C20–C22": 1.4, "C22–C24": 1.41, "C24–C25": 1.51, "Ir1–O29": 2.01, "C24–O29": 1.28, "C30–C34": 1.5, "Ir1–O35": 2.01, "C34–O35": 1.29, "C34–C36": 1.4, "C36–C38": 1.41, "C38–C39": 1.5, "Ir1–O43": 2.01, "C38–O43": 1.29}, "bader_charge_e": -0.04, "bader_charges_e": {"Ir1": 1.6, "C2": 0.01, "C6": 0.73, "O7": -1.06, "C8": -0.06, "C10": 0.73, "C11": 0.02, "O15": -1.06, "C16": 0.03, "C20": 0.73, "O21": -1.06, "C22": -0.06, "C24": 0.74, "C25": 0.03, "O29": -1.06, "C30": 0.03, "C34": 0.73, "O35": -1.06, "C36": -0.05, "C38": 0.73, "C39": 0.01, "O43": -1.06}, "work_function_eV": {"the_layer_alone": 4.69, "with_it": 4.29}, "wavenumbers_cm-1": "1 10 15 18 27 30 36 49 55 58 62 68 70 71 77 81 83 97 169 176 181 195 198 200 212 223 226 254 258 260 269 279 283 313 315 325 431 433 437 463 465 472 533 536 537 637 639 644 648 651 659 688 689 696 767 771 771 920 922 923 942 944 945 999 1003 1004 1010 1011 1013 1014 1016 1017 1017 1018 1019 1193 1195 1196 1257 1261 1262 1337 1343 1345 1349 1350 1351 1396 1399 1406 1410 1411 1414 1419 1421 1422 1422 1424 1427 1447 1454 1458 1507 1512 1514 1520 1525 1531 2924 2939 2940 2955 2956 2956 2996 2997 2997 3010 3011 3011 3039 3040 3043 3052 3053 3054 3094 3105 3107", "structure_Å": "Ir1 0.00 0.00 8.28; C2 0.83 -3.47 5.94; H3 0.77 -4.19 6.77; H4 -0.10 -3.57 5.36; H5 1.68 -3.74 5.29; C6 0.95 -2.08 6.49; O7 0.01 -1.76 7.31; C8 2.02 -1.25 6.09; H9 2.74 -1.70 5.39; C10 2.29 0.06 6.49; C11 3.49 0.79 5.95; H12 3.17 1.66 5.37; H13 4.10 1.16 6.79; H14 4.11 0.14 5.31; O15 1.59 0.77 7.31; C16 2.63 -1.04 11.47; H17 2.13 -1.96 11.81; H18 2.99 -0.48 12.34; H19 3.50 -1.36 10.86; C20 1.69 -0.23 10.62; O21 1.26 -0.86 9.59; C22 1.36 1.08 11.00; H23 1.82 1.44 11.91; C24 0.50 1.98 10.34; C25 0.28 3.35 10.91; H26 0.83 3.51 11.84; H27 0.59 4.11 10.17; H28 -0.80 3.50 11.09; O29 -0.14 1.75 9.25; C30 -3.71 -1.15 10.06; H31 -3.56 -2.24 10.07; H32 -4.75 -0.93 9.79; H33 -3.51 -0.78 11.07; C34 -2.74 -0.53 9.09; O35 -1.50 -0.73 9.39; C36 -3.21 0.20 7.99; H37 -4.29 0.28 7.90; C38 -2.46 0.82 6.98; C39 -3.17 1.52 5.85; H40 -4.22 1.74 6.09; H41 -3.14 0.89 4.95; H42 -2.64 2.46 5.60; O43 -1.18 0.84 6.88"}, "notes": ["Ir(acac)3* is bound differently on the clean face (C to 1 Ir (×4); O to 1 Ir (×2)), so the two faces' values are of unlike states."], "run_times": ["a search for a fragment's layers with the learned potential PET-MAD (179 atoms): 5,122 s on 16 vCPUs (AMD EPYC).", "anneals by molecular dynamics, and relaxations with a learned potential, and not DFT (175 atoms): 144 s on one shared H100.", "relaxations with a learned potential, and not DFT, 2 runs (175 to 218 atoms): 4 to 52 s each on one shared H100.", "rev-vdW-DF2 relaxation of a slab in our DFT code, 3 runs (175 to 218 atoms): 151 to 1,388 s each on 16 vCPUs (AMD EPYC, Intel Xeon).", "a run of our DFT code that needed more memory, 5 runs (175 to 218 atoms): 319 to 650 s each on 16 vCPUs (AMD EPYC).", "rev-vdW-DF2 single point on a slab in our DFT code, with a search for lower electronic states, 3 runs (175 to 218 atoms): 1,021 to 7,290 s each on 32 vCPUs (AMD EPYC, Intel Xeon).", "a search for a fragment's poses with the learned potential PET-MAD (218 atoms): 2,463 s on 16 vCPUs (AMD EPYC).", "rev-vdW-DF2 relaxation of a slab in our DFT code, 3 runs (218 atoms): 726 to 2,596 s each on 32 vCPUs (AMD EPYC, Intel Xeon).", "r²SCAN+rVV10 single point on a slab in our DFT code, with a search for lower electronic states (175 atoms): 3,245 s on 16 vCPUs (Intel Xeon).", "optB88-vdW single point on a slab in our DFT code, with a search for lower electronic states (175 atoms): 468 s on 16 vCPUs (Intel Xeon).", "RPBE single point on a slab in our DFT code, with a search for lower electronic states (175 atoms): 309 s on 16 vCPUs (AMD EPYC).", "rev-vdW-DF2 single point on a slab in our DFT code, with a search for lower electronic states (175 atoms): 149 s on 16 vCPUs (AMD EPYC).", "rev-vdW-DF2 force constants of an adsorbate by finite differences in our DFT code, 8 runs (218 atoms): 3,018 to 10,528 s each on 16 vCPUs (AMD EPYC, Intel Xeon).", "r²SCAN+rVV10 single point on a slab in our DFT code, with a search for lower electronic states (218 atoms): 686 s on 32 vCPUs (AMD EPYC).", "optB88-vdW single point on a slab in our DFT code, with a search for lower electronic states (218 atoms): 313 s on 32 vCPUs (AMD EPYC).", "RPBE single point on a slab in our DFT code, with a search for lower electronic states (218 atoms): 758 s on 32 vCPUs (Intel Xeon)."]}